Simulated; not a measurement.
{"formula": "C5H7N2O3PZn", "space_group": "P2_1/c", "property": "electric field gradients and quadrupole couplings", "method": {"name": "r²SCAN+rVV10", "program": "dft", "known_error": "In our tests on 74 crystals, 83 quadrupole couplings of various elements lay typically 10% from the measured ones, and within 25% four times in five, though small ones can be far off."}, "notes": ["The gradients are for atoms at rest. Vzz is the tensor's principal value of largest size. A coupling is the size of eQVzz/h, for the isotope's tabulated quadrupole moment Q (Stone, IAEA, INDC(NDS)-0833, 2021). A site's number counts its element's sites in the structure's order.", "Our tests had no ²H, and no ¹⁴N in a molecule. Where water or a CH₃, NH₃ or NH₄ group turns, a measured coupling is an average, and can be far smaller.", "The remaining notes are on the crystal's structure and ground state.", "The gap in r²SCAN+rVV10 is typically 20 to 30% too narrow, by our tests."], "caution": "Some of these results are doubtful; see the notes after them.", "values": {"sites": {"Zn": {"Vzz_1e21_V_per_m2": -1.87, "asymmetry": 0.58, "isotope": "67Zn", "quadrupole_coupling_size_MHz": 5.51, "highest_NQR_line_MHz": 1.56}, "C1": {"Vzz_1e21_V_per_m2": 2.63, "asymmetry": 0.83}, "C2": {"Vzz_1e21_V_per_m2": 2.02, "asymmetry": 0.54}, "C3": {"Vzz_1e21_V_per_m2": -3.03, "asymmetry": 0.95}, "C4": {"Vzz_1e21_V_per_m2": 3.9, "asymmetry": 0.1}, "C5": {"Vzz_1e21_V_per_m2": 2.0, "asymmetry": 0.09}, "P": {"Vzz_1e21_V_per_m2": -1.41, "asymmetry": 0.95}, "O1": {"Vzz_1e21_V_per_m2": 8.38, "asymmetry": 0.33, "isotope": "17O", "quadrupole_coupling_size_MHz": 5.19, "highest_NQR_line_MHz": 1.53}, "O2": {"Vzz_1e21_V_per_m2": 8.8, "asymmetry": 0.45, "isotope": "17O", "quadrupole_coupling_size_MHz": 5.45, "highest_NQR_line_MHz": 1.58}, "O3": {"Vzz_1e21_V_per_m2": 8.52, "asymmetry": 0.36, "isotope": "17O", "quadrupole_coupling_size_MHz": 5.27, "highest_NQR_line_MHz": 1.55}, "N1": {"Vzz_1e21_V_per_m2": -7.78, "asymmetry": 0.31, "Vzz_axis": "at 82° to the line to its nearest atom, an H", "isotope": "14N", "quadrupole_coupling_size_MHz": 3.84, "highest_NQR_line_MHz": 3.18}, "N2": {"Vzz_1e21_V_per_m2": -4.3, "asymmetry": 0.9, "Vzz_axis": "at 57° to its shortest bond (to C)", "isotope": "14N", "quadrupole_coupling_size_MHz": 2.12, "highest_NQR_line_MHz": 2.07}, "H1": {"Vzz_1e21_V_per_m2": 3.21, "asymmetry": 0.19, "isotope": "2H", "quadrupole_coupling_size_MHz": 0.222, "highest_NQR_line_MHz": 0.177}, "H2": {"Vzz_1e21_V_per_m2": 3.59, "asymmetry": 0.17, "isotope": "2H", "quadrupole_coupling_size_MHz": 0.248, "highest_NQR_line_MHz": 0.197}, "H3": {"Vzz_1e21_V_per_m2": 1.69, "asymmetry": 0.01, "isotope": "2H", "quadrupole_coupling_size_MHz": 0.117, "highest_NQR_line_MHz": 0.088}, "H4": {"Vzz_1e21_V_per_m2": 2.87, "asymmetry": 0.08, "isotope": "2H", "quadrupole_coupling_size_MHz": 0.198, "highest_NQR_line_MHz": 0.153}, "H5": {"Vzz_1e21_V_per_m2": 2.79, "asymmetry": 0.08, "isotope": "2H", "quadrupole_coupling_size_MHz": 0.193, "highest_NQR_line_MHz": 0.148}, "H6": {"Vzz_1e21_V_per_m2": 2.84, "asymmetry": 0.08, "isotope": "2H", "quadrupole_coupling_size_MHz": 0.196, "highest_NQR_line_MHz": 0.151}, "H7": {"Vzz_1e21_V_per_m2": 2.86, "asymmetry": 0.04, "isotope": "2H", "quadrupole_coupling_size_MHz": 0.197, "highest_NQR_line_MHz": 0.15}}}, "structure": {"cell": {"a": 11.097, "b": 6.963, "c": 10.226, "beta": 111.78}, "sites": [["Zn", "4e", 0.1277, 0.0329, 0.2071], ["C", "4e", 0.2458, 0.6637, 0.1599], ["C", "4e", 0.3467, 0.5266, 0.1944], ["C", "4e", 0.3643, 0.6629, 0.862], ["C", "4e", 0.4562, 0.5512, 0.3127], ["C", "4e", 0.4658, 0.7096, 0.4006], ["P", "4e", 0.1494, 0.122, 0.9083], ["O", "4e", 0.0378, 0.0372, 0.7848], ["O", "4e", 0.1099, 0.165, 0.0342], ["O", "4e", 0.208, 0.199, 0.3688], ["N", "4e", 0.1412, 0.6459, 0.0405], ["N", "4e", 0.2567, 0.6817, 0.744], ["H", "4e", 0.0582, 0.7216, 0.0232], ["H", "4e", 0.1307, 0.5203, -0.012], ["H", "4e", 0.2498, -0.0146, 0.953], ["H", "4e", 0.3343, 0.096, 0.6257], ["H", "4e", 0.3655, 0.537, 0.9247], ["H", "4e", 0.4498, 0.2323, 0.0043], ["H", "4e", 0.4661, 0.5534, 0.6613]], "relaxed_in": "r²SCAN+rVV10", "starting_structure": "a measured one from the Crystallography Open Database"}, "ground_state": {"method": "r²SCAN+rVV10", "program": "dft", "energy_above_hull_meV_per_atom": 146, "magnetic_order": "none"}, "notes_on_the_results": {"notes": ["By Löwdin's projections, N1's p orbital along the axis of Vzz holds 1.67 electrons, and the two across it 1.28 each on average; N2's p orbital along the axis of Vzz holds 1.56 electrons, and the two across it 1.26 each on average. These counts move charge from anions to cations, so they compare only between sites with like neighbours, and to about 0.03 electron. In our tests such counts followed large changes of a gradient, but not always those of about 10%.", "Where the asymmetry is near 1, Vzz's sign and axis say little.", "The remaining notes are on the crystal's structure and ground state.", "Its volume ends 6% smaller than in the measured structure from which it began. The calculation leaves out thermal and zero-point expansion."]}, "run_times": {"this_property": ["r²SCAN+rVV10 single point with electric field gradients (76 atoms, 60 k-points): 33 s on 16 vCPUs (AMD EPYC).", "r²SCAN+rVV10 single point (76 atoms, 60 k-points): 47 s on 16 vCPUs (AMD EPYC).", "Together these used 21 vCPU-minutes."]}}